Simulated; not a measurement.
{"formula": "Cu3AlTe4", "space_group": "P-43m", "property": "plasma frequency and Fermi velocity", "method": {"name": "r²SCAN", "program": "The DFT code and BoltzTraP2 26.3.1", "known_error": "In our tests on 28 metals, its plasma frequencies missed the measured ones by 13% in the median and were mostly too high, most of all in the magnets Fe and FeSn, at 1.7 and 2.6 times the measured."}, "notes": ["BoltzTraP2 interpolated the bands from 56 irreducible k-points. The sums over the Fermi surface are at 300 K, without spin–orbit coupling. The plasma frequency is Drude's, unscreened. All electrons are taken to have one mean free path λ, which isn't calculated. Correlations that make electrons heavier are left out."], "structure": {"cell": {"a": 5.829}, "sites": [["Cu", "3c", 0, 0.5, 0.5], ["Al", "1b", 0.5, 0.5, 0.5], ["Te", "4e", 0.2345, 0.2345, 0.2345]], "relaxed_in": "r²SCAN", "starting_structure": "a calculated one from the Alexandria database"}, "values": {"plasma_frequency_eV": 3.77, "rms_fermi_velocity_1e5_m_per_s": 4.37, "resistivity_times_mean_free_path_1e-16_ohm_m2": 18.0}, "ground_state": {"method": "r²SCAN", "program": "dft", "energy_above_hull_meV_per_atom": 56, "magnetic_order": "none"}, "notes_on_the_results": {"notes": ["On their own k-mesh, these sums have 0.71 states per eV and atom at the Fermi level.", "The remaining notes are on the crystal's structure and ground state.", "Another structure of this formula, one built by analogy with a form of Cu₃AlSe₄, in space group I-42m, lies 44 meV per atom below the crystal."]}, "run_times": {"this_property": ["r²SCAN single point with band energies, 2 runs (8 atoms, 256 k-points): 24 s (bands at 28 k-points) and 29 s (bands at 56 k-points) on 4 vCPUs (Intel Xeon).", "r²SCAN single point with band energies (8 atoms, 256 k-points, bands at 320 k-points): 42 s on 16 vCPUs (Intel Xeon).", "BoltzTraP2, band interpolation and Boltzmann transport, 2 runs (8 atoms, 5 bands): 5 s (28 irreducible k-points) and 5 s (56 irreducible k-points) on 4 vCPUs (AMD EPYC).", "Together these used 15 vCPU-minutes."]}}